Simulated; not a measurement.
{"formula": "La4Ga3Si", "space_group": "Pmm2", "property": "magnetic ground state among collinear orders", "method": {"name": "r²SCAN", "program": "dft", "known_error": "On metals with no moment on V to Ni or in an f shell in our tests, it told rightly whether a magnet has a net moment or is an antiferromagnet in 4 of 7, gave moments to 7 of 18 that have no magnetic order, and made weak magnets' moments several times too large. Its competing phases and elements may have used any of our builds. Put on one zero, their energies agreed within 0.13 meV per atom in nine of ten, but about one magnetic run in fifty ended in another state."}, "notes": ["The moments are spins alone, and a site's is that within a sphere whose radius is about 0.4 of its atom's shortest bond.", "A label such as La1 counts that element's sites, in the structure's order.", "The polarisation is averaged over about 0.1 eV."], "caution": "Some of these results are doubtful; see the notes after them.", "values": {"magnetic_order": "ferromagnetic", "kind_of_order_is_decided_in_this_method": false, "net_moment_μB_per_formula_unit": 1.37, "magnetisation_T": 0.072, "site_moments_μB": {"La1": 0.16, "La2": 0.08, "La3": 0.11, "La4": 0.13}, "spin_polarisation_at_fermi_level_percent": 45, "list_of_orders": [{"order": "parallel spins", "energy_meV_per_magnetic_atom": 0}, {"order": "spins opposed in all of the La1–La4 pairs at 9.57 Å", "energy_meV_per_magnetic_atom": 1.3}, {"order": "no moments", "energy_meV_per_magnetic_atom": 23}]}, "structure": {"cell": {"a": 4.186, "b": 4.574, "c": 11.522}, "sites": [["La", "1a", 0, 0, 0], ["La", "1b", 0, 0.5, 0.4977], ["La", "1c", 0.5, 0, 0.7204], ["La", "1d", 0.5, 0.5, 0.214], ["Ga", "1a", 0, 0, 0.2911], ["Ga", "1b", 0, 0.5, 0.7932], ["Ga", "1c", 0.5, 0, 0.4261], ["Si", "1d", 0.5, 0.5, 0.925]], "relaxed_in": "r²SCAN", "starting_structure": "a calculated one from the Alexandria database"}, "ground_state": {"method": "r²SCAN", "program": "dft", "energy_above_hull_meV_per_atom": 3}, "notes_on_the_results": {"notes": ["By their coarse meshes of k-points, the list's energies can be several meV off.", "The magnetic order is undecided, since the lowest states are too close to rank with confidence. One of them has opposed spins and no net moment, and the values are for another. DFT often gives a metal weak moments that the real one lacks, so this one's may not be real.", "This is the lowest state found from ten collinear starts. The list's distances and energies, per magnetic atom, are from rougher runs with fewer k-points, on the structure relaxed from parallel spins. With the full k-points, and relaxed only where that promised a gain, the best other state lies 0.8 meV per magnetic atom higher. Most of the moment lies outside the spheres of the atoms that count as magnetic, so these energies aren't couplings between those atoms' spins. The atoms that count as magnetic here are 3/4 of the La."]}}